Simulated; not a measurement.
{"formula": "CeNiC2", "space_group": "Amm2", "property": "the elastic constants, and the bulk, shear and Young's moduli", "method": {"name": "small strains, starting from the crystal as relaxed in revPBE", "program": "our DFT code", "run_in": "revPBE", "as_run": ["Our DFT code strained the relaxed crystal, in revPBE."], "in_general": "The cell is strained slightly along each independent direction, its atoms are relaxed, and the elastic constants are read from the stresses, in the ground state's own method and magnetic order. The moduli are Hill's means for a dense polycrystal at 0 K. They say how a perfect crystal gives at first, and nothing of when it yields or breaks. Our DFT code, VASP or ABINIT gives the forces and stresses, and our own scripts fit the constants to them. Outside our DFT code they also relax the atoms, and they correct VASP's stress for its cutoff."}, "notes": ["Our DFT code strained the relaxed crystal, in revPBE."], "caution": "Some of these results are doubtful; see the notes after them.", "values": {"bulk_modulus_in_GPa": null, "shear_modulus_in_GPa": null, "Young's_modulus_in_GPa": null}, "structure": {"cell": {"a": 3.859, "b": 4.561, "c": 6.053}, "sites": [["Ce", "2a", 0, 0, 0], ["Ni", "2b", 0.5, 0, 0.3949], ["C", "4e", 0.5, 0.1524, 0.7061]], "relaxed_in": "revPBE", "starting_structure": "a calculated one from the Materials Project"}, "notes_on_the_results": {"notes": ["Stiffness: no reliable result. A strained cell lies 0.8 meV per atom higher than it would if its stress were linear in the strain, so the stresses give no reliable elastic constants. That can happen where a strain lets an open shell's orbitals or spins settle into another state, or where the crystal is near an instability.", "A linear fit to the stresses all the same gives, in GPa, C₁₁ = 172, C₁₂ = 55.2, C₁₃ = 78.0, C₂₂ = 280, C₂₃ = 110, C₃₃ = 210, C₄₄ = 102, C₅₅ = 45.4, C₆₆ = 61.2 (atoms relaxed under strains of about 2%, x along a and y in the plane of a and b). Hill's mean of those gives a bulk modulus of 124 GPa and a shear modulus of 66.3 GPa. These numbers may be far off, and don't count as results."]}, "run_times": {"this_calculation": ["Our DFT code, revPBE relaxation in a fixed cell for the elastic constants, 9 runs (8 atoms, 15×15×15 k-mesh, spin-polarised): from 3.3 min (5 steps) to 28 min (10 steps) on 16 vCPUs, summing to 98 min.", "Our DFT code, revPBE single point for the elastic constants (8 atoms, 15×15×15 k-mesh, spin-polarised): 1.9 min on 16 vCPUs (Intel Xeon).", "Together these used 27 vCPU-hours."]}}